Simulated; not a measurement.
{"formula": "YbCu3Fe4O12", "space_group": "Im-3", "property": "magnetic moments under pressure", "method": {"name": "r²SCAN+U (U = 2.5 eV on Fe), from cells of slightly less and more volume with the shape and atoms relaxed, at 0 K", "program": "dft", "known_error": "In our tests of r²SCAN on three strongly magnetic metals, the net moment's fall with pressure was within 12% of the measured one in two of them, but three times too small in YFe₂, and in 29 crystals whose d ln m/d ln V was 1 or more, another meta-GGA found no magnetic order in half, and typically differed by a factor of two in the rest."}, "notes": ["The remaining notes are on the crystal's structure and ground state.", "The measured crystal that matches it was made under high pressure, and may be only metastable at normal pressure.", "r²SCAN binds trivalent Yb too weakly, by about 0.6 eV for each Yb atom beyond its usual error, and divalent YbCl₂ by 0.4, in our tests against measurement. It also puts Yb's filled 4f levels too high, which narrows the gap of a compound of divalent Yb or closes it. r²SCAN binds monovalent Cu in oxides too weakly against divalent Cu and the metal, by about 0.1 eV for each Cu atom in our test against measurement. So it makes Cu₂O unstable against CuO and Cu, though the real one is stable.", "The ground state's band edges weren't searched for again with spin–orbit coupling, so its gap with that may be too wide. The ground state's two gaps alone don't show whether spin–orbit coupling has inverted the bands.", "r²SCAN+U can choose the wrong magnetic order, or give one to a crystal that really has none."], "caution": "Some of these results are doubtful; see the notes after them.", "values": {"log_moment_slope_with_log_volume": 0.15, "hydrostatic_bulk_modulus_GPa": 209}, "structure": {"cell": {"a": 7.356}, "sites": [["Yb", "2a", 0, 0, 0], ["Cu", "6b", 0, 0.5, 0.5], ["Fe", "8c", 0.25, 0.25, 0.25], ["O", "24g", 0, 0.1647, 0.3084]], "relaxed_in": "r²SCAN+U (U = 2.5 eV on Fe)", "starting_structure": "a measured one from the Crystallography Open Database"}, "ground_state": {"method": "r²SCAN+U", "program": "dft", "energy_above_hull_meV_per_atom": 35, "magnetic_order": "antiferromagnetic", "kind_of_order_is_decided_in_this_method": false}, "notes_on_the_results": {"notes": ["With 2% less and more volume (steps of 0.02 in ln V), and the shape and atoms relaxed, in the same magnetic order, the pressure changes by +4.37 and −4.00 GPa, which is a bulk modulus of 209 GPa.", "The integral of the spin density's size, which is 0.92 μB per atom, changes by −0.31% when squeezed and by +0.28% when stretched, so d ln m/d ln V is 0.15.", "Its elastic constants didn't settle whether the structure is mechanically stable, and these results are for it with its symmetry kept.", "Spin–orbit coupling may invert the bands, and these values, which leave it out, could then be far off.", "The remaining notes are on the crystal's structure and ground state.", "The magnetic order is undecided, since the lowest states are too close to rank with confidence.", "A distortion to a lower symmetry shifts atoms by up to 0.02 Å, which is averaged out in the structure that is given.", "The ground state's Fermi level lies about 0.1 eV below a gap of about 0.8 eV, with 2 holes between them for every 40 atoms.", "The crystal comes out as a metal with its U, which suits insulators: a U favours moments, and an order of charges or orbitals that would open a gap can be missed."]}, "run_times": {"this_property": ["r²SCAN+U relaxation in a fixed cell, 4 runs (40 atoms, 250 k-points, spin-polarised): from 12 min (3 steps) to 21 min (6 steps) on 16 vCPUs (AMD EPYC), summing to 65 min.", "r²SCAN+U relaxation in a fixed cell, 2 runs (40 atoms, 250 k-points, spin-polarised, 1 step): 11 to 12 min each on 32 vCPUs (AMD EPYC).", "r²SCAN+U relaxation in a fixed cell, with its SCF unconverged (40 atoms, 250 k-points, spin-polarised): 8.1 min on 16 vCPUs (AMD EPYC).", "Together these used 32 vCPU-hours."]}}